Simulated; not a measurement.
{"formula": "Zn2Ti3O8", "space_group": "P4_332", "property": "effective masses", "method": {"name": "r²SCAN without spin–orbit coupling or phonons, as the bare bands' conductivity masses, averaged over each edge's carriers at 300 K", "program": "The DFT code and BoltzTraP2 26.3.1"}, "notes": ["The distance to the next band is the least at one k-point, among the states within 0.1 eV of the edge.", "The remaining notes are on the crystal's structure and ground state.", "In a wide-gap oxide of Ti, V, Nb, Ta, Mo or W, the gap in r²SCAN is typically 0 to 15% below the measured edge of absorption, by our tests."], "caution": "Some of these results are doubtful; see the notes after them.", "values": {"electron_mass_mₑ": 1.0, "electron_density_of_states_mass_mₑ": 0.94, "effective_density_of_conduction_states_at_300_K_per_cm3": 2.3e+19, "conduction_bottom_at": "Γ", "distance_to_the_next_conduction_band_eV": 0.42, "hole_mass_mₑ": 3.5, "hole_density_of_states_mass_mₑ": 7.6, "effective_density_of_valence_states_at_300_K_per_cm3": 5.3e+20, "valence_top_at": "Γ", "distance_to_the_next_valence_band_eV": 0.0}, "structure": {"cell": {"a": 8.376}, "sites": [["Zn", "8c", 0.2566, 0.2566, 0.2566], ["Ti", "12d", 0.125, 0.3628, 0.8872], ["O", "8c", 0.3917, 0.3917, 0.3917], ["O", "24e", 0.1071, 0.1397, 0.3912]], "relaxed_in": "r²SCAN", "starting_structure": "a calculated one from the Open Quantum Materials Database"}, "ground_state": {"method": "r²SCAN", "program": "dft", "energy_above_hull_meV_per_atom": 0, "magnetic_order": "none"}, "notes_on_the_results": {"notes": ["The remaining notes are on the crystal's structure and ground state.", "Learned potentials relaxed some other structures of this formula and put them higher, and DFT didn't calculate them, so one may still be lower."], "on_the_method": {"known_error": "We have no test on bands as narrow as its holes', whose masses depend strongly on the functional, and whose real carriers often hop as small polarons, while in our tests the electrons' masses of 12 semiconductors were 8% off HSE06's."}}, "run_times": {"this_property": ["r²SCAN single point with band energies, 5 runs (52 atoms, 3×3×3 k-mesh): from 24 s (bands at 10 k-points) to 16 min (bands at 320 k-points) on 16 vCPUs, summing to 35 min.", "BoltzTraP2, band interpolation and Boltzmann transport (52 atoms, 14 bands, 162 irreducible k-points): 5 s on 4 vCPUs (Intel Xeon).", "Together these used 9.3 vCPU-hours."]}}